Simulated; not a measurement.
{"formula": "Y5Ir4Ag", "space_group": "P4/mmm", "property": "relaxed structure and formation energy", "method": {"name": "r²SCAN", "program": "our DFT code", "known_error": "On alloys and other crystals with few anions or none in our tests, it missed measured formation enthalpies by 0.05 eV per atom and volumes by 1.5% on average. Its competing phases and elements may have used any of our builds. Put on one zero, their energies agreed within 0.13 meV per atom in nine of ten, but about one magnetic run in fifty ended in another state."}, "notes": ["A learned potential took the relaxation's first steps, and DFT finished it. No distortion of lower symmetry was looked for, except any that an order of spins or orbitals brings, so the crystal may be unstable against one.", "The values with spin–orbit coupling rest on a further run, with no atom moved and the spins started along c. All the others leave it out. In our tests on six compounds, our DFT code and VASP differed by 0.01 eV per atom on average in the coupling's effect on the formation energy.", "The hull is built from a list of measured and predicted phases of these elements, in the same method. Most of those were relaxed by a learned potential and then loosely by DFT, which in a few left the potential's cell as it was.", "In our tests the cohesive energies of 22 transition metals missed by 0.4 eV per atom on average, and a compound carries its elements' errors in proportion.", "The states at the Fermi level are averaged over about 0.1 eV.", "A label such as Y1 counts that element's sites, in the structure's order.", "The formation energy is relative to hcp Y (ferromagnetic in r²SCAN, unlike the real metal; the moments lower that metal by about 40 meV per Y atom), fcc Ir and fcc Ag.", "Our list of phases has no other structure of this formula, so none was compared."], "caution": "Some of these results are doubtful; see the notes after them.", "structure": {"cell": {"a": 3.415, "c": 17.773}, "sites": [["Y", "1a", 0, 0, 0], ["Y", "2g", 0, 0, 0.1927], ["Y", "2g", 0, 0, 0.3853], ["Ir", "2h", 0.5, 0.5, 0.097], ["Ir", "2h", 0.5, 0.5, 0.2926], ["Ag", "1d", 0.5, 0.5, 0.5]], "relaxed_in": "r²SCAN", "before_relaxation": {"source": "a calculated one from the Alexandria database", "space_group": "P4/mmm", "cell": {"a": 3.451, "c": 17.776}, "sites": [["Y", "1a", 0, 0, 0], ["Y", "2g", 0, 0, 0.1927], ["Y", "2g", 0, 0, 0.3833], ["Ir", "2h", 0.5, 0.5, 0.097], ["Ir", "2h", 0.5, 0.5, 0.2929], ["Ag", "1d", 0.5, 0.5, 0.5]]}}, "values": {"formation_energy_eV_per_atom": -0.781, "energy_above_hull_meV_per_atom": 6, "cohesive_energy_eV_per_atom": 5.98, "band_gap_eV": 0.0, "states_at_fermi_level_per_eV_per_atom": 0.32, "unenhanced_sommerfeld_coefficient_mJ_per_K2_per_mol_of_atoms": 0.75, "density_g_per_cm3": 10.58, "volume_Å3_per_atom": 20.73, "magnetic_order": "antiferromagnetic", "kind_of_order_is_decided_in_this_method": false, "net_moment_μB_per_formula_unit": 0.0, "formation_energy_with_spin_orbit_eV_per_atom": -0.76, "band_gap_with_spin_orbit_eV": 0.0, "states_at_fermi_level_with_spin_orbit_per_eV_per_atom": 0.34, "dimensions_of_bonding": 3, "is_polar": false, "nearest_neighbours_Å": {"Y–Ir": 2.92, "Y–Ag": 3.16}, "neighbours": {"Y1": "8 Ir at 2.97 Å and 6 Y at 3.42 Å", "Y2": "8 Ir (4 at 2.95 and 4 at 3.00 Å) and 6 Y at 3.42 Å", "Y3": "4 Ir at 2.92 Å, 4 Ag at 3.16 Å and 5 Y at 3.42 Å", "Ir1": "8 Y (4 at 2.95 and 4 at 2.97 Å) and 6 Ir (4 at 3.42, 1 at 3.45 and 1 at 3.48 Å)", "Ir2": "8 Y (4 at 2.92 and 4 at 3.00 Å) and 5 Ir (4 at 3.42 and 1 at 3.48 Å)", "Ag": "8 Y at 3.16 Å and 4 Ag at 3.42 Å"}, "shortest_distances_of_other_pairs_Å": {"Ir–Ag": 3.69}, "lowest_mixture_of_other_formulas": [{"formula": "Y4Ir3Ag", "space_group": "R-3m", "share_of_atoms": 0.8, "formation_energy_eV_per_atom": -0.769, "structure_is_by_analogy": true}, {"formula": "Y4Ir3", "space_group": "R-3m", "share_of_atoms": 0.14, "formation_energy_eV_per_atom": -0.859, "structure_is_from": "Alexandria"}, {"formula": "YIr2", "space_group": "Fd-3m", "share_of_atoms": 0.06, "formation_energy_eV_per_atom": -0.872, "structure_is_from": "the Materials Project"}], "energy_above_that_mixture_meV_per_atom": 6}, "notes_on_the_results": {"notes": ["The relaxed crystal is itself among the listed phases, one from Alexandria.", "The magnetic order is undecided, since the lowest states are too close to rank with confidence. DFT often gives a metal weak moments that the real one lacks, so this one's may not be real."]}, "run_times": {"relaxation_and_ground_state": ["The learned potential PET-MAD, first guess at the structure, which DFT may not use (10 atoms): 11 s on 4 vCPUs (AMD EPYC).", "Our DFT code, r²SCAN single point, 15 runs (10 atoms): from 12 s (50 k-points, spin-polarised) to 59 s (400 k-points, spin-polarised) on 4 vCPUs (AMD EPYC), summing to 7.5 min.", "Our DFT code, r²SCAN single point, 17 runs (spin-polarised, light settings): from 13 s to 1.7 min (both of those: 20 atoms, 100 k-points) on 16 vCPUs (AMD EPYC), summing to 9.6 min.", "Our DFT code, r²SCAN relaxation, 5 runs (10 atoms, spin-polarised): from 17 s (256 k-points, 5 steps) to 33 s (400 k-points, 4 steps) on 16 vCPUs (AMD EPYC), summing to 1.9 min.", "Our DFT code, r²SCAN single point, 4 runs (20 atoms, 100 k-points, spin-polarised, light settings): 13 to 29 s each on 16 vCPUs (AMD EPYC), summing to 87 s.", "Our DFT code, r²SCAN single point with band energies (10 atoms, 400 k-points, bands at 126 k-points, spin-polarised): 36 s on 16 vCPUs (AMD EPYC).", "Our DFT code, r²SCAN single point with density of states (10 atoms, 98 k-points, 784-point k-mesh for the density of states, spin-polarised): 22 s on 16 vCPUs (AMD EPYC).", "Our DFT code, r²SCAN+SOC single point with density of states (10 atoms, 98 k-points, 784-point k-mesh for the density of states): 41 s on 16 vCPUs (AMD EPYC).", "Together these used 4.4 vCPU-hours."]}}